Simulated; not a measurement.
{"formula": "Y3Mg3PtAl2", "space_group": "P-62m", "property": "electric field gradients and quadrupole couplings", "method": {"name": "r²SCAN", "program": "dft", "known_error": "These runs use's own PAW data, which differ from the ground state's."}, "notes": ["The gradients are for atoms at rest. Vzz is the tensor's principal value of largest size. A coupling is the size of eQVzz/h, for the isotope's tabulated quadrupole moment Q (Stone, IAEA, INDC(NDS)-0833, 2021).", "Spin–orbit coupling is left out, which can move the gradients at and beside Pt. In our tests it moved some heavy elements' by next to nothing, and Bi's in Bi₂Se₃ by over half.", "We haven't compared a gradient at Pt with measurement, so the known error doesn't cover it."], "caution": "Some of these results are doubtful; see the notes after them.", "structure": {"cell": {"a": 7.388, "c": 4.367}, "sites": [["Y", "3f", 0.4062, 0, 0], ["Mg", "3g", 0.7645, 0, 0.5], ["Pt", "1a", 0, 0, 0], ["Al", "2d", "1/3", "2/3", 0.5]], "relaxed_in": "r²SCAN", "starting_structure": "a calculated one from the Open Quantum Materials Database"}, "values": {"sites": {"Y": {"Vzz_1e21_V_per_m2": -3.63, "asymmetry": 0.37}, "Mg": {"Vzz_1e21_V_per_m2": 0.37, "asymmetry": 0.23, "isotope": "25Mg", "quadrupole_coupling_size_MHz": 1.78, "highest_NQR_line_MHz": 0.528}, "Pt": {"Vzz_1e21_V_per_m2": 1.14, "asymmetry": 0.0, "Vzz_axis": "along c"}, "Al": {"Vzz_1e21_V_per_m2": -1.25, "asymmetry": 0.0, "isotope": "27Al", "quadrupole_coupling_size_MHz": 4.44, "highest_NQR_line_MHz": 1.33}}}, "ground_state": {"method": "r²SCAN", "program": "dft", "energy_above_hull_meV_per_atom": 10, "magnetic_order": "none"}, "notes_on_the_results": {"notes": ["By Löwdin's projections in the DFT code, Pt's d orbitals hold 9.29 electrons, and dxy + dx²−y² − (dxz + dyz)/2 − dz² is −0.07, with z along the axis of Vzz. These counts move charge from anions to cations, so they compare only between sites with like neighbours, and to about 0.03 electron. A positive imbalance makes Vzz more positive, but uneven p orbitals, which aren't counted, often outweigh it.", "The gradient at Pt is what is left of large parts that cancel.", "At Y, Mg and Al, a coarser mesh of k-points may change the gradient by up to a quarter, or by 0.04 × 10²¹ V/m² where it is small."]}, "run_times": {"this_property": ["r²SCAN single point with electric field gradients (9 atoms, 2,299 k-points): 81 s on 4 vCPUs (Intel Xeon).", "r²SCAN single point with electric field gradients on a coarser k-mesh as a check (9 atoms, 1,215 k-points): 36 s on 4 vCPUs (Intel Xeon).", "r²SCAN single point (9 atoms, 539 k-points): 18 s on 4 vCPUs (AMD EPYC).", "Together these used 9.0 vCPU-minutes."]}}